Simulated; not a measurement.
{"formula": "Ca2BiGaO6", "space_group": "P2_1/c", "property": "point defect", "of": {"defect": "O vacancy", "site": ["O", "4e", 0.2585, 0.6955, 0.0529]}, "method": {"name": "DD-RSH-CAM supercell at one k-point, with the atoms held where r²SCAN left them after a search in PBEsol, and corrected for its size", "program": "VASP 6.6.1, with our DFT code for the band gap and the permittivities, and pydefect 0.10.1 for the correction", "known_error": "Seven anion vacancies' levels were 0.2 eV from measured ones on average."}, "notes": ["The remaining notes are on the crystal's structure and ground state.", "The gap in r²SCAN is typically 20 to 30% too narrow, by our tests."], "caution": "Some of these results are doubtful; see the notes after them.", "structure": {"cell": {"a": 5.487, "b": 5.65, "c": 9.539, "beta": 124.71}, "sites": [["Ca", "4e", 0.2663, 0.0554, 0.7512], ["Bi", "2a", 0, 0, 0], ["Ga", "2d", 0.5, 0, 0.5], ["O", "4e", 0.1553, 0.0369, 0.2575], ["O", "4e", 0.2585, 0.6955, 0.0529], ["O", "4e", 0.3626, 0.2083, 0.0536]], "relaxed_in": "r²SCAN", "starting_structure": "a calculated one from the Alexandria database"}, "values": {"host_band_gap_eV": 3.61, "stable_charges": [2, 1, 0], "further_charges_may_be_stable": true, "transition_levels": [{"charges": "+2/+1", "above_valence_band_eV": 2.48, "below_conduction_band_eV": 1.13}, {"charges": "+1/0", "above_valence_band_eV": 2.55, "below_conduction_band_eV": 1.06}]}, "ground_state": {"method": "r²SCAN", "program": "our DFT code", "energy_above_hull_meV_per_atom": 8, "magnetic_order": "none"}, "notes_on_the_results": {"notes": ["Charges from +2 to 0 were calculated, in a supercell of 80 atoms whose images lie 11.0 Å apart. There, at one mean-value k-point, away from Γ, VASP relaxed eight defect structures with PBEsol, and then, with r²SCAN, the best at each charge that the defect held. A relaxation stops, often at its first step in the second functional, once it is predicted to gain under 4 meV more in the first or 8 meV in the second, and that gain is counted. One that runs out of steps may have up to 50 meV left. The size correction (after Kumagai and Oba) uses a static permittivity of 17 to 24 by axis. Of three sites it is on the one that is lowest at a charge of +2, by 0.05 and 0.08 eV in PBEsol. Its other charges were started only there, and on another site its levels may differ.", "VASP then ran DD-RSH-CAM on three of the defect's structures and on the perfect cell, with the atoms held. Those are the states that were stable in r²SCAN or might become so, and the hybrid hasn't tested any other charge. The valence-band top is the perfect cell's highest level, moved by r²SCAN's step from its k-point to the true top, and the gap of 3.6 eV is DD-RSH-CAM's by our DFT code. These values leave out spin–orbit coupling, which widens the ground state's gap by 0.02 eV. DD-RSH-CAM's share of exact exchange falls from 100% at short range to 21% at long range, which is the inverse of the crystal's electronic permittivity, and is half way between at 0.3 Å.", "As the Fermi level rises through the gap, the defect's charge goes from +2 to +1, then 0. (+2/+1) lies 2.48 eV above the valence-band top and 1.13 eV below the conduction-band bottom. (+1/0) lies 2.55 eV above the valence-band top and 1.06 eV below the conduction-band bottom. No negative state was found to be stable in the gap.", "Counting from the valence-band top, the study from r²SCAN's energies, in HSE06's gap of 2.7 eV, has (+2/+1) at 1.85 eV; (+1/0) at 1.98 eV. That puts (+2/+1) 0.89 eV and (+1/0) 0.76 eV below HSE06's conduction-band bottom.", "At a charge of +2, its nearest Ga (at first 2.00 Å away) moves about 0.25 Å outwards, its nearest Bi (at first 2.10 Å away) moves about 0.2 Å outwards, and its nearest Ca (at first 2.34 Å away) moves about 0.15 Å outwards. At a charge of +1, with one unpaired electron and 85% of the atoms' spin on four O and one Bi, its nearest Ga (at first 2.00 Å away) moves about 0.2 Å outwards, its nearest Bi (at first 2.10 Å away) moves by under 0.05 Å on average, and its nearest Ca (at first 2.34 Å away) moves about 0.15 Å outwards. At a charge of 0, its nearest Ga (at first 2.00 Å away) moves about 0.2 Å outwards, its nearest Bi (at first 2.10 Å away) moves about 0.2 Å inwards, and its nearest Ca (at first 2.34 Å away) moves about 0.15 Å outwards.", "At a charge of +1, DD-RSH-CAM leaves a force of 1.0 eV/Å, net of any in the perfect cell, on an atom, so that state might gain up to some tenths of an eV by relaxing.", "No run was made at a negative charge, since the search stops where PBEsol shows no level of the defect's own for more electrons, so such a state isn't ruled out.", "The charge +1 is stable by only 0.03 eV, which is within this method's error, so it may not be stable at all. In our tests on nine oxides of Zn, Cd or main-group metals, DD-RSH-CAM's gap was always wider than the measured one, by 0.7 eV on average. So this gap may be too wide, and levels may lie nearer one edge or both than is given."]}, "run_times": {"this_property": ["Our DFT code, r²SCAN DFPT permittivity and Born charges with their ground state (20 atoms, 75 k-points, further k-points of its own for the field's response): 60 s on 16 vCPUs (Intel Xeon).", "Our DFT code, RPA@r²SCAN dielectric matrix at one q-point with its ground state (20 atoms, 2 k-points, 1,014 empty bands, 150 eV screening cutoff): 28 s on 16 vCPUs (Intel Xeon).", "Our DFT code, DD-RSH-CAM single point (20 atoms, 40 k-points): 1.8 min on 16 vCPUs (Intel Xeon).", "Our DFT code, DD-RSH-CAM's screened stand-in single point with band energies (20 atoms, 40 k-points, bands at 3 k-points): 2.9 min on 16 vCPUs (Intel Xeon).", "Our DFT code, r²SCAN single point (20 atoms, 36 k-points): 17 s on 4 vCPUs (Intel Xeon).", "Our DFT code, HSE06 single point with band energies (20 atoms, 40 k-points, bands at 3 k-points): 2.1 min on 16 vCPUs (Intel Xeon).", "Our DFT code, r²SCAN single point with band energies (20 atoms, 72 k-points, bands at 4 k-points): 31 s on 4 vCPUs (Intel Xeon).", "Our DFT code, r²SCAN DFPT Γ-point phonons, permittivity and Born charges with their ground state (20 atoms, 75 k-points, further k-points of its own for the field's response): 2.8 min on 16 vCPUs (Intel Xeon).", "pydefect, finite-size charge corrections, 10 runs: 1 to 3 s each on 4 vCPUs (AMD EPYC), summing to 20 s.", "Its runs, timed or not, include those on the perfect crystal, and the semilocal search for the defect's structures."]}}